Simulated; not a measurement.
{"formula": "Zr2NbIr9", "space_group": "P4/mmm", "property": "orbital make-up of the electronic states", "method": {"name": "r²SCAN, with Löwdin's projections of the states", "program": "our DFT code", "known_error": "In our tests on 61 crystals, our DFT code and VASP agreed within 0.05 eV on a centre and 1 point on a share nine times in ten, but another choice of orbitals often changes a share by 10 to 60% of itself, and typically moves a centre by 0.1 eV, or by 0.3 for an early metal's d and 0.7 for a metal's p."}, "notes": ["Our DFT code projects the states on free atoms' orbitals, made orthogonal by Löwdin's method, and our own script averages over energy, so counts and shares are approximate.", "A shell's centre is the mean energy of the middle 80% of its filled states, over all its element's atoms, and its marks are the means around their 10% and 90% points. Its count includes its share of the bonds, so a formally empty shell has one too.", "Energies are from the Fermi level, and states are counted down to −12 eV, or −17 for Zr 4d and Nb 4d. A shell may have gaps between its marks, so its centre is a mean and needn't be a level. Weight in a distant band can pull a mark far out, and the centre too.", "Densities of states are of both spins, and are converged to about 5%, except beside narrow peaks and in dips. Those at the Fermi level are averaged over about 0.1 eV, so beside a steep edge they take in its tail.", "The rest of the states lies in shells that aren't named, such as most elements' outer s, or in no orbital, as between the atoms. Most metals' empty p shells aren't projected on, so their neighbours' counts and shares take in part of that weight.", "These states are calculated without spin–orbit coupling, which would split Ir 5d."], "structure": {"cell": {"a": 3.935, "c": 11.817}, "sites": [["Zr", "2g", 0, 0, 0.3334], ["Nb", "1a", 0, 0, 0], ["Ir", "1c", 0.5, 0.5, 0], ["Ir", "2e", 0, 0.5, 0.5], ["Ir", "2h", 0.5, 0.5, 0.3313], ["Ir", "4i", 0, 0.5, 0.1612]], "relaxed_in": "r²SCAN", "starting_structure": "a calculated one from the Alexandria database"}, "values": {"filled_shells": {"Zr 4d": {"electrons_per_atom": 3.1, "centre_eV": -3.28, "lower_mark_eV": -6.0, "upper_mark_eV": -0.7}, "Nb 4d": {"electrons_per_atom": 4.1, "centre_eV": -3.54, "lower_mark_eV": -6.3, "upper_mark_eV": -0.8}, "Ir 5d": {"electrons_per_atom": 7.9, "centre_eV": -3.17, "lower_mark_eV": -5.7, "upper_mark_eV": -0.9}}, "states_at_the_fermi_level_per_eV_per_atom": 0.5, "mean_states_per_eV_per_atom_in_ranges_from_the_fermi_level": {"−1.5 to 0 eV": 1.03, "−0.3 to 0 eV": 0.64, "0 to 0.3 eV": 0.42, "0 to 1.5 eV": 0.41}, "shares_at_the_fermi_level_percent": {"Ir 5d": 75, "Zr 4d": 6, "Nb 4d": 4, "the rest": 14}, "states_at_the_fermi_level_per_eV_per_atom_of_its_element": {"Zr 4d": 0.19, "Nb 4d": 0.23, "Ir 5d": 0.5}}, "ground_state": {"method": "r²SCAN", "program": "our DFT code", "energy_above_hull_meV_per_atom": 0, "magnetic_order": "none"}, "notes_on_the_results": {"notes": ["Within 1.5 eV of the Fermi level the density of states, per eV and atom and averaged over about 0.1 eV, is highest (1.45) at −1.25 eV. Within 1.5 eV of the Fermi level it is lowest (0.31) at +0.60 eV."]}, "run_times": {"this_property": ["Our DFT code, r²SCAN single point with density of states (12 atoms, 243 k-points, 1,734-point k-mesh for the density of states): 23 s on 16 vCPUs (AMD EPYC)."]}}